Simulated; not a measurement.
{"formula": "CaTi(SO4)3", "space_group": "R3c", "property": "band gap under pressure", "method": {"name": "r²SCAN, from cells of slightly less and more volume with the shape and atoms relaxed, at 0 K", "program": "dft", "known_error": "In our tests of r²SCAN on nine mostly stiff crystals without moments, the gap's dE/d ln V was on average 1.0 eV from the measured one and its dE/dP 7 meV per GPa, though a soft crystal's error per GPa can be many times that."}, "notes": ["The remaining notes are on the crystal's structure and ground state.", "The gap in r²SCAN is typically 20 to 30% too narrow, by our tests."], "structure": {"cell": {"a": 8.645, "c": 23.01}, "sites": [["Ca", "6a", 0, 0, -0.0001], ["Ti", "6a", 0, 0, 0.2135], ["S", "18b", 0.0842, 0.3671, 0.282], ["O", "18b", 0.0292, 0.207, 0.5674], ["O", "18b", 0.0299, 0.2696, 0.9712], ["O", "18b", 0.1026, 0.21, 0.2629], ["O", "18b", 0.2201, 0.4518, 0.3302]], "relaxed_in": "r²SCAN", "starting_structure": "a calculated one from the Materials Project"}, "values": {"gap_slope_with_pressure_meV_per_GPa": 67.3, "gap_slope_with_log_volume_eV": -4.06, "least_direct_gap_slope_with_log_volume_eV": -4.06, "hydrostatic_bulk_modulus_GPa": 60.3}, "ground_state": {"method": "r²SCAN", "program": "dft", "energy_above_hull_meV_per_atom": 0, "band_gap_eV": 2.82, "magnetic_order": "none"}, "notes_on_the_results": {"notes": ["With 2% less and more volume (steps of 0.02 in ln V), and the shape and atoms relaxed, the pressure changes by +1.16 and −1.26 GPa, which is a bulk modulus of 60.3 GPa. Each 1% of volume changes a by 0.59% and c by −0.19%.", "The r²SCAN gap changes by +80 meV when squeezed and by −82 meV when stretched, so dE/d ln V is −4.06 eV and dE/dP is 67.3 meV per GPa.", "The gap stays direct, so the least direct gap has nearly the same slope."]}, "run_times": {"this_property": ["r²SCAN relaxation in a fixed cell, 7 runs (34 atoms, 108 k-points): from 24 s (2 steps) to 51 s (7 steps) on 16 vCPUs (AMD EPYC), summing to 4.6 min.", "r²SCAN single point with band energies, 3 runs (34 atoms, 25 k-points, bands at 24 k-points): 13 to 15 s each on 16 vCPUs (AMD EPYC), summing to 42 s.", "Together these used 85 vCPU-minutes."]}}